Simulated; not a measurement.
{"film": "amorphous In–Ga oxide (In:Ga = 1:1)", "defect": "one added H", "method": "Plane-wave PAW DFT in VASP 6.6.1, with the potentials In_d, Ga_d_GW, Zn, O and H, at 450 eV, in a periodic amorphous cell of about 72 metal atoms, made self-consistent at the one k-point (¼, ¼, ¼). Each run begins with a rough one in PBEsol, which in a charged cell gives a BRMIX warning, as it starts from neutral atoms. Every run is a single point at a structure that r²SCAN relaxed in our DFT code, in a cell that a learned potential had quenched. A defect's structure is a minimum from a search about one site. It needn't be the lowest there, nor its charge the stable one. The cell has one defect for about 100 O, and a uniform background cancels any charge. Its O are matched to the perfect film's by the least movement, which also names any vacant site, and a distance from the defect is from the nearest of that site and its H. r²SCAN and LAK are meta-GGAs, and HSE06 is a screened hybrid. A quadrupole coupling, as NMR sees it, is C_Q = eQV_zz/h, where V_zz is the largest principal value in size of the electric field gradient at the nucleus, with the atoms at rest and no spin. η is that tensor's asymmetry, from 0 to 1, and near 1 the sign of C_Q means little. Q is 2.85783 for ²H, −25.58 for ¹⁷O, 772 for ¹¹⁵In, 107 for ⁷¹Ga and 122 for ⁶⁷Zn, in mb (Pyykkö, Mol. Phys. 116, 1328, 2018), the last good to 8%. The cores are frozen, so their polarisation is left out. The atoms described are any H, any hydroxyl's O, the nearest metal to any H on metal and, where electrons are trapped, the nearby metal or pair of metals whose spheres gain most s electrons in r²SCAN. Beside an H, those must also match the metals that hold the electrons in our DFT code. If that leaves no O or no metal, the most changed one is added, which is that within 4 Å whose 1s level the defect moves most, up or down. In, Ga and Zn count as bonded to O within 2.65, 2.35 and 2.5 Å, and to H within 2.45, 2.2 and 2.25, and H to O within 1.3.", "film's_making": "The film is modelled by 8 cubic, periodic and stoichiometric cells of 180 atoms, with no surface and no hydrogen of their own. A learned potential cooled each from a melt, at 10 K/ps from 1,900 to 700 K, at no pressure. r²SCAN relaxed the cells to zero pressure, though a cube keeps a shear stress of about 1 GPa, and aged them: it put a vacancy (neutral, and +2) or a proton at each O, or a hydride beside each metal atom, relaxed, undid that and relaxed again, and kept any form that was over 0.04 eV lower with no O–O or metal–metal bond. A wider search can still find lower ones. A sputtered or ALD film isn't made so, and its structure may differ.", "known_errors": "Against PySCF's r²SCAN with all electrons in 11 small molecules, the gradients at In, Ga and Zn were on average 10 to 12% too small with the usual potentials, and 2 to 4% with semicore ones, which free the next s and p shells. With either they were about 4% too small at O, and 3% too large at H. In four cells of amorphous InGaZnO₄, semicore potentials raised In's by 10%, Ga's by 9% and Zn's by 4%. No value here is corrected for that. In five defects' cells with the usual potentials, a cutoff of 600 eV or four k-points moved an element's in r²SCAN by under 1% on average. No larger cell was tried, and no second code has repeated a film.", "lab_check": "Against seven measured couplings of Zn, Ga and O in crystalline oxides and hydroxides, r²SCAN's median miss was 20%, which misses our bar of 15%, LAK's 20% and HSE06's 18%. r²SCAN's were 20 to 26% too small at three Ga, 43% at the one Zn, and up to 17% too large at three O. With semicore potentials, which we tried afterwards, its median miss was 18%. We found none at In or H, or in a film.", "series": "Quadrupole couplings: added H atoms in amorphous In–Ga oxide (In:Ga = 1:1)", "cell": {"name": "cell 4, site 91", "atoms_with_no_defect": "In36 Ga36 O108", "side_Å": 13.31, "film's_density_g/cm³": 6.02}, "charge": "−1", "hydrogen_is": "a hydroxyl", "atoms_within_4_Å_of_the_defect_or_described_below,_by_their_numbers_in_this_cell,_xyz_in_Å": "H 180: 0.00 0.00 0.00; O 157: 0.91 -0.33 -0.11; O 119: -1.40 0.50 -1.15; In 12: 1.12 1.26 -1.68; In 17: 0.46 -2.46 0.01; O 166: -1.60 -2.00 0.62; O 164: -1.77 0.90 1.84; Ga 40: -2.58 1.06 0.15; O 136: 1.44 2.43 0.07; In 1: -0.90 -1.04 2.54; In 30: 0.36 2.11 2.09; In 21: -2.29 -1.42 -1.42; In 4: 2.24 -0.18 2.12; O 154: 0.97 -2.11 2.05; O 91: -0.40 -2.26 -2.11; O 129: 2.06 -0.52 -2.66; O 167: -0.58 2.76 -1.97; O 170: 0.01 0.66 -3.55; Ga 42: -1.77 1.46 -2.87; Ga 52: 0.54 -1.29 -3.53; O 155: -3.82 -0.27 -0.34; O 158: 2.49 -2.91 -0.64; O 123: 3.79 -0.93 0.81", "about_this_form": ["In r²SCAN this form's highest filled level lies over the conduction edge or within 0.3 eV of it, so in a larger cell the band may take its electrons.", "Its H is bonded as at charge +1, and metals nearby trap the two further electrons. Except in Ga-rich films with no In, such forms nearly always lie over their site's form at +1 in HSE06, even with the Fermi level at the conduction edge.", "The film doesn't go back once this defect is undone, so its changes include a lasting rearrangement."], "nuclei": [{"nucleus": "²H of atom 180", "is": "a hydroxyl's H", "neighbours_(and_how_many_O_each_metal_has)": "nearest O at 0.975 and 1.88 Å; its O has In at 2.18 Å (6 O), In at 2.24 Å (6 O), In at 2.61 Å (5 O)", "C_Q_MHz": {"r²SCAN": 0.266, "LAK": 0.266, "HSE06": 0.268}, "η": {"r²SCAN": 0.1, "LAK": 0.1, "HSE06": 0.1}}, {"nucleus": "¹⁷O of atom 157", "is": "a hydroxyl's O", "neighbours_(and_how_many_O_each_metal_has)": "In at 2.18 Å (6 O), In at 2.24 Å (6 O), In at 2.61 Å (5 O); H at 0.975 Å", "from_the_defect_Å": 0.97, "in_the_perfect_film": "In at 2.06 Å (6 O), In at 2.08 Å (5 O), In at 2.12 Å (7 O), Ga at 2.22 Å (5 O)", "moved_from_there_Å": 3.02, "in_the_perfect_film_in_r²SCAN": {"C_Q_MHz": 1.62, "η": 0.57}, "C_Q_MHz": {"r²SCAN": -5.55, "LAK": -6.0, "HSE06": -5.49}, "η": {"r²SCAN": 0.85, "LAK": 0.76, "HSE06": 0.93}}, {"nucleus": "¹¹⁵In of atom 30", "is": "a metal with a share of the trapped electrons", "neighbours": "O at 2.06, 2.20, 2.32, 2.38 and 2.46 Å; nearest metal In at 2.96 Å", "from_the_defect_Å": 2.99, "in_the_perfect_film": "O at 2.00, 2.06, 2.16, 2.27, 2.32 and 2.40 Å; nearest metal Ga at 3.22 Å", "moved_from_there_Å": 0.28, "s_electrons_gained_in_r²SCAN": 0.1, "in_the_perfect_film_in_r²SCAN": {"C_Q_MHz": -382, "η": 0.4}, "C_Q_MHz": {"r²SCAN": -344, "LAK": -360, "HSE06": -367}, "η": {"r²SCAN": 0.58, "LAK": 0.55, "HSE06": 0.57}}, {"nucleus": "¹¹⁵In of atom 4", "is": "a metal with a share of the trapped electrons", "neighbours": "O at 2.13, 2.14, 2.16, 2.31 and 2.61 Å; nearest metal In at 2.96 Å", "from_the_defect_Å": 3.09, "in_the_perfect_film": "O at 2.05, 2.05, 2.08, 2.10 and 2.22 Å; nearest metal Ga at 3.00 Å", "moved_from_there_Å": 0.39, "s_electrons_gained_in_r²SCAN": 0.07, "in_the_perfect_film_in_r²SCAN": {"C_Q_MHz": 237, "η": 0.24}, "C_Q_MHz": {"r²SCAN": 242, "LAK": 247, "HSE06": 256}, "η": {"r²SCAN": 0.42, "LAK": 0.52, "HSE06": 0.44}}], "other_atoms_within_4_Å": {"columns": "the atom (and its neighbours), its distance from the defect in Å, C_Q in MHz in the perfect film in r²SCAN, the same here in r²SCAN, LAK and HSE06, and η here in r²SCAN", "rows": ["O 119 (InGa2, was In2Ga2) 1.88 -2.09 -2.49 -2.45 -2.49 0.73", "In 12 (6 O) 2.38 161 -138 -137 -144 0.45", "In 17 (6 O) 2.50 56 -118 -115 -125 0.60", "O 166 (In4) 2.64 4.45 3.57 3.36 3.76 0.34", "O 164 (In3Ga) 2.71 2.96 3.00 2.89 3.05 0.96", "Ga 40 (4 O) 2.80 14.2 -12.4 -12.4 -12.9 0.71", "O 136 (In4) 2.83 -1.41 1.75 1.69 1.95 0.62", "In 1 (6 O, was 7 O) 2.89 -187 97 92 101 0.31", "In 21 (6 O) 3.05 -166 -172 -172 -181 0.73", "O 154 (In3Ga) 3.10 -2.46 2.23 2.13 2.33 0.62", "O 91 (In3Ga) 3.12 3.66 2.29 2.11 2.44 0.50", "O 129 (In2Ga2, was In2Ga) 3.41 4.79 1.69 1.54 1.82 0.53", "O 167 (In3Ga) 3.44 2.35 2.21 2.05 2.33 0.46", "O 170 (InGa3) 3.61 -3.20 -2.82 -2.75 -2.84 0.83", "Ga 42 (6 O) 3.68 15.3 12.6 12.6 13.0 0.73", "Ga 52 (5 O, was 4 O) 3.80 -11.4 20.7 20.7 21.3 0.81", "O 155 (InGa2) 3.85 4.04 4.03 3.76 4.20 0.23", "O 158 (InGa2, was In2Ga2) 3.88 3.99 4.30 4.05 4.46 0.32", "O 123 (InGa2) 3.98 6.33 6.55 6.17 6.75 0.40"]}, "run_times": ["r²SCAN ground state, with core levels and field gradients, in VASP, 2 runs (180 to 181 atoms): 800 to 923 s each on 16 vCPUs (AMD EPYC).", "LAK ground state, with core levels and field gradients, in VASP (181 atoms): 737 s on 16 vCPUs (Intel Xeon).", "HSE06 ground state, with core levels and field gradients, in VASP (181 atoms): 3,234 s on 16 vCPUs (AMD EPYC)."]}